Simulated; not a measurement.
{"formula": "Ta2Si", "space_group": "I4/mcm", "property": "lattice thermal conductivity", "of": {"temperature_K": 300}, "method": {"name": "the phonons' Boltzmann equation with three-phonon, four-phonon and isotope scattering but none by electrons, and wave-like tunnelling between branches, on forces from r²SCAN", "program": "The DFT code, phono3py 4.13 and FourPhonon 1.3, with our own scripts for the force constants", "known_error": "In our test on six metals, against the lattice's part in published calculations that have the electrons' scattering, three came within 15% and three were about 2 to 4 times too high, and four carbides and nitrides that we checked for their high values were 4 to 9 times too high."}, "notes": ["The conductivity is a mean over directions, for the perfect lattice as it is at 0 K, whether or not that survives to this temperature.", "The force constants were fitted to the forces in 108 randomly displaced supercells, without the long-range forces of Born charges, which need a gap.", "In r²SCAN the crystal has no gap, or one of under 0.1 eV. Heat that electrons carry, which is most of a good metal's, is left out, and so is their scattering of phonons. In our test, InAs, InSb and black phosphorus, whose calculated gaps are under 0.1 eV, came within 13% of their measured conductivities. Cu, TiC and θ-TaN came within 15% of the lattice's part in published calculations that have that scattering, but W was 4 times as high. Al was about 2 to 3.5 times as high as published even without it.", "The strongest bonds set the cubic forces' share, which says little of a loosely held atom.", "The carriers' medians are weighted by the heat that each mode carries, and that of the free path needn't be the product of the other two. These medians follow whichever modes still carry the heat, so more scattering can raise them.", "Branches are counted from the lowest at each wavevector.", "The phonons' mesh has 2,106 wavevectors, and a listed mode's share of the heat is that of all its equivalent wavevectors together. The modes nearest Γ also stand for the longer waves that the mesh misses, so their shares, and those of the lowest frequencies, depend on the mesh. The four-phonon rates are sampled at random, so the lifetime and share of a mode that is scattered mostly that way can be far off.", "The grains' walls are taken to scatter every phonon.", "The heat capacity and the diffusivity too are the vibrations' alone.", "The supercells' electrons are smeared by 0.2 eV, which weakens any anomaly that comes from the Fermi surface.", "Wavevectors q are in the reciprocal axes of the conventional cell.", "The values leave out spin–orbit coupling."], "caution": "Some of these results are doubtful; see the notes after them.", "values": {"conductivity_W_per_m_K": 48, "conductivity_by_axis_W_per_m_K": {"a": 46, "b": 46, "c": 51}, "isotopically_pure_conductivity_W_per_m_K": 49, "conductivity_in_100_nm_grains_W_per_m_K": 21, "lattice_thermal_diffusivity_mm2_per_s": 21, "isochoric_heat_capacity_MJ_per_m3_K": 2.31, "heat_carriers": {"median_free_path_nm": 120, "median_speed_km_per_s": 2.0, "median_lifetime_ps": 70, "percent_of_heat_capacity_that_carries_half_the_heat": 6.6}, "frequency_below_which_heat_is_carried_cm-1": {"50%": 106, "90%": 145}, "percent_of_heat_by_frequency_cm-1": {"0 to 40": 9, "40 to 60": 8, "60 to 80": 13, "80 to 100": 16, "100 to 120": 19, "120 to 140": 20, "140 to 160": 10, "over 160": 5}, "percent_of_heat_by_branch": {"1": 17, "2": 13, "3": 26, "4": 11, "5": 6, "6": 7, "7 to 18": 20}, "modes_that_carry_the_most_heat": [{"branch": 3, "at": "q = (1/9, 0, 0)", "equivalent_wavevectors": 4, "frequency_cm-1": 31, "speed_km_per_s": 5.0, "lifetime_ps": 250, "percent_of_heat": 2.4}, {"branch": 3, "at": "q = (2/9, 1/9, 1/13)", "equivalent_wavevectors": 16, "frequency_cm-1": 74, "speed_km_per_s": 4.6, "lifetime_ps": 69, "percent_of_heat": 1.3}, {"branch": 3, "at": "q = (0, 0, 1/13)", "equivalent_wavevectors": 2, "frequency_cm-1": 26, "speed_km_per_s": 5.1, "lifetime_ps": 330, "percent_of_heat": 1.2}, {"branch": 3, "at": "q = (1/9, 0, 1/13)", "equivalent_wavevectors": 8, "frequency_cm-1": 42, "speed_km_per_s": 5.2, "lifetime_ps": 76, "percent_of_heat": 1.2}, {"branch": 1, "at": "q = (1/9, 0, 1/13)", "equivalent_wavevectors": 8, "frequency_cm-1": 22, "speed_km_per_s": 2.7, "lifetime_ps": 220, "percent_of_heat": 1.0}, {"branch": 3, "at": "q = (2/9, 1/9, 2/13)", "equivalent_wavevectors": 16, "frequency_cm-1": 86, "speed_km_per_s": 4.3, "lifetime_ps": 53, "percent_of_heat": 0.8}, {"branch": 3, "at": "q = (2/9, 1/9, 0)", "equivalent_wavevectors": 8, "frequency_cm-1": 69, "speed_km_per_s": 4.7, "lifetime_ps": 75, "percent_of_heat": 0.8}, {"branch": 4, "at": "q = (1/3, 2/9, 2/13)", "equivalent_wavevectors": 16, "frequency_cm-1": 112, "speed_km_per_s": 2.9, "lifetime_ps": 110, "percent_of_heat": 0.7}], "heat_capacity_weighted_anharmonic_linewidth_percent_of_frequency": 0.18, "cubic_forces_at_classical_thermal_displacements_percent_of_harmonic": 11, "four_phonon_percent_of_heat_carrying_phonons_scattering": 20, "tunnelling_percent_of_conductivity": 0}, "structure": {"cell": {"a": 6.169, "c": 5.048}, "sites": [["Ta", "8h", 0.1636, 0.6636, 0], ["Si", "4a", 0, 0, 0.25]], "relaxed_in": "r²SCAN", "starting_structure": "a calculated one from the Materials Project"}, "ground_state": {"method": "r²SCAN", "program": "dft", "energy_above_hull_meV_per_atom": 0, "magnetic_order": "none"}, "notes_on_the_results": {"notes": ["Its phonons live so long that scattering by electrons, which is left out, may well dominate. So the conductivity may be several times too high, and fall too fast with temperature.", "The conductivity would be 38% higher without four-phonon scattering, and 8% lower in the relaxation-time approximation.", "Our own correction for the longest sound waves, which phono3py's mesh samples poorly, gives 4% of the conductivity.", "A separate calculation of its harmonic spectrum, by frozen waves, found no imaginary mode at its own wavevectors.", "The remaining notes are on the crystal's structure and ground state.", "Spin–orbit coupling takes the ground state's density of states at the Fermi level from 0.47 to 0.37 per eV per atom."]}, "run_times": {"this_property": ["Drawing of randomly displaced supercells: 1 s on 4 vCPUs (AMD EPYC).", "r²SCAN single point, 92 runs: from 4 s (18 atoms, 60 k-points) to 84 s (30 atoms, 96 k-points) on 16 vCPUs, summing to 25 min.", "r²SCAN single point, 20 runs (18 atoms): from 17 s to 29 s (both of those: 50 k-points) on 4 vCPUs, summing to 7.5 min.", "phono3py and FourPhonon, phonon Boltzmann transport with three-phonon scattering and randomly sampled four-phonon processes, after a fit of force constants to given forces (6 atoms, 2,106 three-phonon q-points): 2.0 min on 16 vCPUs (Intel Xeon).", "Together these used 7.8 vCPU-hours."]}}